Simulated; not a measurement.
{"formula": "KAu(IO3)4", "space_group": "C2", "property": "point defect", "of": {"defect": "O vacancy", "site": ["O", "4c", 0.0263, 0.4297, 0.1983]}, "method": {"name": "DD-RSH-CAM supercell at one k-point, with the atoms held where r²SCAN left them after a search in PBEsol, and corrected for its size", "program": "VASP 6.6.1, with our DFT code for the band gap and the permittivities, and pydefect 0.10.1 for the correction", "known_error": "Seven anion vacancies' levels were 0.2 eV from measured ones on average."}, "notes": ["Only the nearest neighbours are listed, so longer bonds may be left out.", "The remaining notes are on the crystal's structure and ground state.", "In our tests on compounds of Rh, Ir, Pd, Pt or Au with oxygen or a halogen, the gap in r²SCAN was typically 30 to 50% narrower than HSE06's, which may itself be too wide."], "caution": "Some of these results are doubtful; see the notes after them.", "values": {"host_band_gap_eV": 5.06, "stable_charges": [2, 0], "further_charges_may_be_stable": true, "transition_levels": [{"charges": "+2/0", "above_valence_band_eV": 2.55, "below_conduction_band_eV": 2.51}]}, "structure": {"cell": {"a": 13.477, "b": 5.485, "c": 8.373, "beta": 108.96}, "sites": [["K", "2a", 0, -0.008, 0], ["Au", "2b", 0, 0.8187, 0.5], ["I", "4c", 0.1533, 0.506, 0.3423], ["I", "4c", 0.1786, 0.5553, 0.8341], ["O", "4c", 0.0263, 0.4297, 0.1983], ["O", "4c", 0.1029, 0.8366, 0.7308], ["O", "4c", 0.1177, 0.82, 0.4043], ["O", "4c", 0.15, 0.3466, 0.5291], ["O", "4c", 0.1984, 0.1473, 0.1888], ["O", "4c", 0.1962, 0.6819, 0.0409]], "relaxed_in": "r²SCAN", "starting_structure": "a calculated one from the Materials Project"}, "ground_state": {"method": "r²SCAN", "program": "our DFT code", "energy_above_hull_meV_per_atom": 0, "magnetic_order": "none"}, "notes_on_the_results": {"notes": ["Charges from +2 to 0 were calculated, in a supercell of 72 atoms whose images lie 10.0 Å apart. There, at one mean-value k-point, away from Γ, VASP relaxed eight defect structures with PBEsol, and then, with r²SCAN, the best at each charge that the defect held. A relaxation stops, often at its first step in the second functional, once it is predicted to gain under 4 meV more in the first or 8 meV in the second, and that gain is counted. One that runs out of steps may have up to 50 meV left. The size correction (after Kumagai and Oba) uses a static permittivity of 6.8 to 11.2 by axis. Of two sites it is on the one that is lowest at a charge of +2, by 0.23 eV in PBEsol. Its other charges were started only there, and on another site its levels may differ. Of the six sites that O has, only three were calculated.", "VASP then ran DD-RSH-CAM on three of the defect's structures and on the perfect cell, with the atoms held. Those are the states that were stable in r²SCAN or might become so, and the hybrid hasn't tested any other charge. The valence-band top is the perfect cell's highest level, moved by r²SCAN's step from its k-point to the true top, and the gap of 5.1 eV is DD-RSH-CAM's by our DFT code. These values leave out spin–orbit coupling, which widens the ground state's gap by 0.02 eV. DD-RSH-CAM's share of exact exchange falls from 100% at short range to 25% at long range, which is the inverse of the crystal's electronic permittivity, and is half way between at 0.4 Å. Where a band edge is made of d levels whose shell isn't full, DD-RSH-CAM's gap can be far too wide: by 1 to 3 eV in the monoxides from MnO to NiO (Liu et al., 2020, J. Phys.: Condens. Matter 32, 015502). In our tests it is 0.7 eV too wide in TiO₂, whose shell is empty, and in LiCoO₂, whose cobalt has no moment, it is 6.5 eV where HSE06 gives 4.2.", "As the Fermi level rises through the gap, the defect's charge goes from +2 to 0. (+2/0) lies 2.55 eV above the valence-band top and 2.51 eV below the conduction-band bottom. It takes more than one electron at once, but there the charge +1 lies 0.03 eV higher, so near that a negative U isn't shown. No negative state was found to be stable in the gap.", "Counting from the valence-band top, the study from r²SCAN's energies, in HSE06's gap of 3.7 eV, has (+2/+1) at 1.68 eV; (+1/0) at 1.72 eV. That puts (+2/+1) 2.06 eV and (+1/0) 2.01 eV below HSE06's conduction-band bottom.", "At a charge of +2, one I atom nearby moves 1.0 Å away from the site, and then has 3 O at 1.79 to 1.98 Å. At a charge of 0, its nearest I (at first 1.79 Å away) moves by under 0.05 Å on average.", "At a charge of 0, DD-RSH-CAM leaves a force of 1.8 eV/Å, net of any in the perfect cell, on an atom, so that state might gain up to some tenths of an eV by relaxing.", "It didn't settle on every site, so a lower one may have been missed. No run was made at a negative charge, since the search stops where PBEsol shows no level of the defect's own for more electrons, so such a state isn't ruled out.", "Another form of this crystal is 2 meV per atom lower, so this one may be unstable to a distortion that this supercell can't hold."]}, "run_times": {"this_property": ["Our DFT code, r²SCAN DFPT permittivity and Born charges with their ground state (18 atoms, 50 k-points, further k-points of its own for the field's response): 20 s on 16 vCPUs (Intel Xeon).", "Our DFT code, RPA@r²SCAN dielectric matrix at one q-point with its ground state (18 atoms, 3 k-points, 1,221 empty bands, 150 eV screening cutoff): 43 s on 16 vCPUs (Intel Xeon).", "Our DFT code, DD-RSH-CAM single point (18 atoms, 36 k-points): 2.2 min on 16 vCPUs (Intel Xeon).", "Our DFT code, DD-RSH-CAM's screened stand-in single point with band energies (18 atoms, 36 k-points, bands at 3 k-points): 3.9 min on 16 vCPUs (Intel Xeon).", "Our DFT code, r²SCAN single point (18 atoms, 36 k-points): 22 s on 4 vCPUs (Intel Xeon).", "Our DFT code, HSE06 single point with band energies (18 atoms, 36 k-points, bands at 3 k-points): 4.1 min on 16 vCPUs (Intel Xeon).", "Our DFT code, r²SCAN single point with band energies (18 atoms, 72 k-points, bands at 4 k-points): 38 s on 4 vCPUs (Intel Xeon).", "Our DFT code, r²SCAN DFPT Γ-point phonons, permittivity and Born charges with their ground state (18 atoms, 50 k-points, further k-points of its own for the field's response): 96 s on 16 vCPUs (Intel Xeon).", "pydefect, finite-size charge corrections, 10 runs: 2 to 3 s each on 4 vCPUs, summing to 27 s.", "Its runs, timed or not, include those on the perfect crystal, and the semilocal search for the defect's structures."]}}